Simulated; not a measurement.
{"formula": "TaNi9In2", "space_group": "P4/mmm", "property": "Bader charges", "method": {"name": "r²SCAN, with Bader's analysis of the density", "program": "our DFT code", "known_error": "In our tests on over 100 crystals, our DFT code's and VASP's mean charges of an element differed by 0.01 e in the median, and by about 0.3 e at most, in perchlorates, where our DFT code's match a calculation with all the electrons."}, "notes": ["Sites are numbered by element in the order of the structure's list, and are given only where an element's atoms differ by 0.05 e or more.", "A Bader charge is not an oxidation state: in a salt it's usually smaller, and in an alloy it also counts how the atoms share the space.", "Our own script averages the atoms' charges, and gives any maximum of the density on a bond between two like atoms of a non-metal or metalloid to those atoms.", "Electrons between the atoms, as in an electride, count as an atom's unless the density has a maximum there.", "The values leave out spin–orbit coupling."], "caution": "The crystal's structure or ground state is in some doubt; see the notes after the results.", "values": {"mean_charges_e": {"Ta": 1.35, "Ni": -0.27, "In": 0.54}, "charges_of_unlike_sites_e": {"Ni1": -0.38, "Ni2": -0.18, "Ni3": -0.2, "Ni4": -0.32}, "mean_basin_volumes_Å3": {"Ta": 12.4, "Ni": 12.0, "In": 14.1}}, "structure": {"cell": {"a": 3.673, "c": 11.005}, "sites": [["Ta", "1a", 0, 0, 0], ["Ni", "1c", 0.5, 0.5, 0], ["Ni", "2e", 0, 0.5, 0.5], ["Ni", "2h", 0.5, 0.5, 0.3316], ["Ni", "4i", 0, 0.5, 0.1592], ["In", "2g", 0, 0, 0.3321]], "relaxed_in": "r²SCAN", "starting_structure": "a calculated one, made by putting other elements into a structure from the Materials Project or the Crystallography Open Database and relaxing it with the learned potential PET-OMat"}, "ground_state": {"method": "r²SCAN", "program": "our DFT code", "energy_above_hull_meV_per_atom": 23, "magnetic_order": "ferromagnetic", "kind_of_order_is_decided_in_this_method": false}, "notes_on_the_results": {"notes": ["The remaining notes are on the crystal's structure and ground state.", "The magnetic order is undecided, since the lowest states are too close to rank with confidence. DFT often gives a metal weak moments that the real one lacks, so this one's may not be real."]}, "run_times": {"this_property": ["Our DFT code, r²SCAN single point with Bader charges (12 atoms, 784 k-points, spin-polarised): 42 s on 16 vCPUs (AMD EPYC)."]}}